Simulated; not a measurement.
{"formula": "LaPO4", "space_group": "P2_1/c", "property": "the electronic and static permittivities, Born charges and optical vibrations at Γ", "method": {"name": "the dielectric response, starting from the crystal as relaxed in PBE+D3", "program": "our DFT code", "run_in": "PBE+D3", "as_run": ["Our DFT code calculated the response to a field and the vibrations at Γ by perturbation theory in PBE+D3, for the relaxed crystal."], "by_quantity": ["birefringence: PBE+D3, of the electrons alone, at long wavelengths; in size", "refractive index: PBE+D3, of the electrons alone, at long wavelengths"], "in_general": "Perturbation theory gives the electronic permittivity and, except in most magnets, the Born charges. Where it can't take the ground state's functional, another stands in. Harmonic vibrations give the ions' part. Against measurements, r²SCAN's electronic permittivity was typically 5% off (HSE06's 2%), at worst 31% high or 66% low, and the top frequency 3%. Across 120 crystals, r²SCAN's static permittivity was typically 4% off below 20, and 21% above. Our DFT code gives the electrons' response and force constants. A repeat uses VASP. Our own scripts take slopes where runs give only forces or Berry phases, impose symmetry and sum rules, find the modes, and apply Gonze and Lee's formulas."}, "notes": ["Our DFT code calculated the response to a field and the vibrations at Γ by perturbation theory in PBE+D3, for the relaxed crystal."], "values": {"electronic_permittivity": 3.57, "static_permittivity": 12.9, "refractive_index": 1.89, "birefringence": 0.064, "lowest_optical_vibration_at_Γ_in_cm⁻¹": 84, "highest_vibration_at_Γ_without_the_longitudinal_shift_in_cm⁻¹": 1052, "highest_vibration_at_Γ_with_the_longitudinal_shift_in_cm⁻¹": 1127}, "structure": {"cell": {"a": 6.51, "b": 7.096, "c": 8.294, "beta": 126.36}, "sites": [["La", "4e", 0.1819, 0.1596, 0.2824], ["P", "4e", 0.3088, 0.6632, 0.1961], ["O", "4e", 0.1173, 0.6683, 0.6191], ["O", "4e", 0.1948, 0.5067, 0.2517], ["O", "4e", 0.3316, 0.6062, 0.0265], ["O", "4e", 0.4154, 0.2138, 0.127]], "relaxed_in": "PBE+D3", "starting_structure": "a measured one from the Crystallography Open Database"}, "notes_on_the_results": {"notes": ["Electronic permittivity ε∞, with the ions held: 3.49 along b, and from 3.50 to 3.73 in the plane of a and c, with a mean of 3.57. Well below the gap and above the vibrations, the mean gives a refractive index of 1.890, and the birefringence is 0.064.", "Born charges in e, as means over directions: La +4.31, P +3.60 (principal values +3.27, +3.36 and +4.17), O1 −2.00 (principal values −2.65, −1.80 and −1.55), O2 −1.99 (principal values −2.96, −1.98 and −1.02), O3 −1.97 (principal values −2.80, −1.89 and −1.23), O4 −1.95 (principal values −2.84, −2.01 and −1.00).", "Static permittivity, with the ions free and the cell held: 12.1 along b, and from 12.6 to 14.0 in the plane of a and c, with a mean of 12.9. Of the 9.33 that the ions add to the mean, 1.94 comes from the vibration at 193 cm⁻¹ (kinetic energy 48% O and 45% La), 1.26 from that at 145 cm⁻¹ (73% O and 18% La) and 1.18 from that at 168 cm⁻¹ (72% O and 20% La). The lowest vibration that adds 0.1 or more is at 87 cm⁻¹ (81% La and 15% O), and adds 0.18. The polar vibrations' mean frequency, weighted by what each adds and taken over inverse squares, is 172 cm⁻¹.", "Optical vibrations at Γ, without the longitudinal shift, run from 84 to 1052 cm⁻¹, and number 69. The lowest one's kinetic energy is 80% La and 15% O, and the highest one's 58% O and 42% P. With the field that a long polar wave brings, the highest frequency in any direction is 1127 cm⁻¹."]}, "run_times": {"this_calculation": ["Our DFT code, PBE+D3 DFPT Γ-point phonons, permittivity and Born charges with their ground state (24 atoms, 36 k-points): 13 min on 16 vCPUs (Intel Xeon)."]}}